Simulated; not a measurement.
{"property": "migration barrier of a dopant or an impurity", "host": "ZnS", "host_structure": "zinc-blende", "guest": "Sn", "defect": "interstitial Sn", "charge": 0, "unpaired_electrons": 0, "choice_of_charge": "A rough first look in r²SCAN tried the charges +4, +2 and 0. This one was taken as the lowest of those over part of the gap. It needn't be the stable one at a given Fermi level.", "definition": "The highest point of the lowest path that was found on which the guest can travel without end in at least one direction, counted from the defect's lowest form (a form is a relaxed local minimum), at a fixed charge and spin. As for diffusion in equilibrium, the path needn't pass through that form, though a guest that starts there has to get out of it first. The guest may take a host atom's site while that atom stays beside it (within 3.3 Å for the lowest form, unless the path has a lower one, and about 4.7 Å on the way, or 0.3 Å more in the larger cell). It leaves out the energy to form the defect, and any trapping at others.", "method": "Plane-wave PAW DFT in our DFT code, on the host's r²SCAN lattice, with the supercell fixed and all atoms free. Forms were relaxed from many starts and joined by climbing-image elastic bands, in r²SCAN at 420 eV, in 64 sites with 2×2×2 k-points. The search then went on from its low forms and hops in 216 sites with one mean-value k-point. In all it took 100 relaxations and 56 bands in r²SCAN. r²SCAN's barrier is from single points on the deciding structures, at 520 eV with 2×2×2 k-points. HSE06's adds to each of those the change from r²SCAN to HSE06 in the 64-site cell, where both relaxed the forms and the bands. HSE06 had no search of its own. The barrier has no spin polarisation. Single points at 420 eV, with the searches' k-points, then tested the lowest form and the highest saddle against r²SCAN's triplet and, if that lay under 2.5 eV above, against a start with opposite spins. Warnings about magnetism can come from those. There is no zero-point, thermal, spin–orbit or added dispersion term.", "known_errors": "Against measured barriers of interstitials, r²SCAN missed 13 in covalent semiconductors, mostly silicon, by 0.11 eV on average (at worst 0.75 too low); 5 of H, Li and He in TiO₂, SnO₂ and In₂O₃ by 0.42 eV on average (at worst 1.15 too low); and 10 loosely measured ones, most in nitrides, by 0.43 eV on average (at worst 1.15 too low). HSE06 did about as well. None was of a halogen or in HfO₂, ZrO₂ or Al₂O₃, and a measured barrier can include trapping or be along a harder direction. The search can miss a lower form or path. A second one, with other random starts and twice the effort, moved 3 of 97 barriers by over 0.1 eV. VASP, on the same structures, came within 0.02 eV of 18 r²SCAN barriers of closed-shell defects in hosts with a gap, on average, and 0.11 at worst.", "doubts": ["Some of these results are doubtful; see the notes after them."], "migration_barrier_eV": {"r2SCAN": 0.65, "HSE06": null}, "r2SCAN_barrier_is_for_travel": "in all three dimensions", "why_null": {"HSE06": "In the smaller cell the highest point of its hop was an end that had to be held in place, so HSE06's change wasn't taken at a saddle."}, "directions": {"about": "These are r²SCAN's as relaxed, and those by extent count from form A. Directions and planes are in the conventional cell, and stand for their equivalents, which together may span more dimensions than one path does. All but the lowest had a lighter search, and so are upper bounds.", "r2SCAN_barriers_by_extent_of_travel_eV": {"in all three dimensions": 0.64}}, "path": {"about": "Structures and energies here are r²SCAN's as relaxed, before the final single points, and energies count from form A. A letter stands for all of a form's copies by symmetry, and a hop may be taken either way. Up to five of the lowest forms are listed, with those on the path. Other atoms than those named may lie well off their sites.", "forms": {"A": {"r2SCAN_energy_eV": 0.0, "is": "Sn between the sites. Nearest to the guest are 1 Zn at 2.42 Å and 3 S at 2.70 to 2.71 Å."}, "B": {"r2SCAN_energy_eV": 0.3, "is": "Sn 0.8 Å from a site of S, with a displaced S atom 2.4 Å from it. Nearest to the guest are 1 S at 2.35 Å and 2 Zn at 2.45 to 2.48 Å."}, "C": {"r2SCAN_energy_eV": 0.33, "is": "Sn 0.6 Å from a site of S, with a displaced S atom 2.4 Å from it. Nearest to the guest are 1 S at 2.35 Å and 2 Zn at 2.47 Å."}, "D": {"r2SCAN_energy_eV": 0.63, "is": "Sn on a site of Zn, with a displaced Zn atom 2.6 Å from it. Nearest to the guest are 1 Zn at 2.56 Å, 3 S at 2.75 Å and 1 S at 2.99 Å."}, "E": {"r2SCAN_energy_eV": 0.72, "is": "Sn 0.7 Å from a site of Zn, with a displaced Zn atom 3.2 Å from it. Nearest to the guest are 3 S at 2.70 to 2.71 Å, 1 Zn at 2.78 Å, 1 S at 2.91 Å and 1 Zn at 3.23 Å."}}, "hops": [{"hop": 1, "between": ["A", "D"], "largest_moves": "Zn by 2.6 Å and Sn by 1.3 Å", "r2SCAN_energies_along_it_eV": [-0.01, 0.04, 0.14, 0.26, 0.5, 0.64, 0.63, 0.63], "is_the_highest": true}, {"hop": 2, "between": ["B", "A"], "largest_moves": "Sn by 1.6 Å, S by 1.6 Å and Zn by 1.1 Å", "r2SCAN_energies_along_it_eV": [0.3, 0.35, 0.31, 0.35, 0.43, 0.37, 0.12, 0.0]}, {"hop": 3, "between": ["B", "B"], "largest_moves": "S by 1.2 Å", "r2SCAN_energies_along_it_eV": [0.3, 0.34, 0.35, 0.34, 0.3]}], "a_sequence_of_hops_that_repeats": [1, 1, 2, 3, 2], "at_the_highest_saddle": "Nearest to the guest are 1 Zn at 2.55 Å and 4 S at 2.72 to 2.97 Å."}, "r2SCAN_as_relaxed_by_sites_in_the_supercell_eV": {"64": 0.59, "216": 0.64, "64, for the larger cell's form and saddle": 0.59}, "structures": {"about": "The cells are the host's r²SCAN ones. The atoms are those within 4.5 Å of the guest, in Å from it, as r²SCAN relaxed them. The saddle needn't lie beside the lowest form.", "space_group": "F-43m (216)", "conventional_cell_ang": [[5.389, 0.0, 0.0], [0.0, 5.389, 0.0], [0.0, 0.0, 5.389]], "supercell_ang": [[0.0, -16.167, 0.0], [-16.167, 0.0, 0.0], [0.0, 0.0, -16.167]], "lowest_form": ["Sn 0.00 0.00 0.00", "Zn 1.40 1.37 1.41", "S -0.90 2.38 -0.90", "S 2.38 -0.90 -0.93", "S -0.93 -0.90 2.38", "Zn -2.09 -2.07 0.70", "Zn 0.71 -2.07 -2.09", "Zn -2.08 0.73 -2.09", "S -0.64 -3.36 -0.65", "S -3.38 -0.62 -0.64", "S -0.64 -0.62 -3.38", "Zn 0.73 -2.01 3.49", "Zn 3.49 -2.01 0.73", "Zn -2.04 0.76 3.49", "Zn 3.50 0.76 -2.04", "Zn -2.03 3.51 0.74", "Zn 0.74 3.51 -2.04", "S 2.07 -3.30 2.07", "S -3.32 2.10 2.07", "S 2.08 2.10 -3.32"], "highest_saddle": ["Sn 0.00 0.00 0.00", "Zn 0.94 1.68 -1.68", "S 1.08 -1.64 -1.89", "S 1.08 1.89 1.64", "S -2.20 -1.32 1.32", "S -2.08 1.50 -1.49", "Zn 2.19 0.16 2.67", "Zn 2.19 -2.67 -0.16", "Zn -0.66 -2.52 2.52", "Zn 2.27 -0.02 -2.99", "Zn 2.27 3.00 0.02", "S 3.43 -1.19 1.19", "Zn -0.64 -2.70 -2.97", "Zn -0.64 2.97 2.70", "S 0.74 -3.88 1.20", "S 0.74 -1.20 3.88", "S 3.55 1.52 -1.52", "Zn -0.88 2.89 -2.89", "Zn -3.37 0.15 2.60", "Zn -3.37 -2.60 -0.15", "Zn -3.35 0.12 -2.84", "Zn -3.35 2.84 -0.12"]}, "notes_on_the_results": {"doubts": ["The lowest form's or the saddle's largest moves, in the smaller cell and then in HSE06, add up to over 0.8 Å, so HSE06's value is less sure."]}, "warnings_in_any_run_including_those_set_aside": {"cutoff_below_recommended": "The cutoff of 420 eV is below the recommended 500 eV.", "neb_end_point": "The last end point has a residual force of 0.118 eV/Å, so the barrier from this end point is underestimated.", "barrier_in_doubt": "The path is highest at an end point, so it has no barrier, to the accuracy of force_tolerance.", "lost_moment": "An atom or the cell lost its initial magnetic moment."}, "run_times": ["a first look at one charge, with several r²SCAN relaxations side by side, in our DFT code (65 atoms): 663 s on 16 vCPUs (AMD EPYC).", "a stretch of the search, which is many r²SCAN relaxations and elastic bands, in our DFT code, 5 runs (65 to 217 atoms): 1,687 to 7,461 s each on 16 vCPUs (AMD EPYC).", "r²SCAN single point, in our DFT code, 2 runs (65 atoms): 47 to 64 s each on 16 vCPUs (AMD EPYC).", "r²SCAN single point, at the higher cutoff and on the finer mesh, in our DFT code, 3 runs (217 atoms): 283 to 366 s each on 16 vCPUs (AMD EPYC).", "relaxations in r²SCAN and then in HSE06, in our DFT code (65 atoms): 197 s on 16 vCPUs (AMD EPYC).", "elastic bands in r²SCAN and then in HSE06, with their ends' relaxations, in our DFT code, 2 runs (65 atoms): 1,252 to 1,473 s each on 16 vCPUs (AMD EPYC).", "HSE06 single point, in our DFT code (65 atoms): 131 s on 16 vCPUs (AMD EPYC).", "r²SCAN single points that test a closed shell against spin-polarised states, in our DFT code (217 atoms): 702 s on 16 vCPUs (AMD EPYC).", "r²SCAN and HSE06 single points that test a closed shell against spin-polarised states, in our DFT code, 2 runs (65 atoms): 730 to 776 s each on 16 vCPUs (AMD EPYC)."]}